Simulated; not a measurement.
{"formula": "GdYV2O8", "space_group": "I-4m2", "property": "band gap", "method": {"name": "HSE06, without phonons or spin–orbit coupling", "program": "dft", "known_error": "In our tests on 35 oxides of early transition metals to which it gave over 4 eV, HSE06's gap was always wider than the measured one, mostly an edge of absorption, by 1.0 eV on average."}, "notes": ["HSE06 with spin–orbit coupling isn't set up here for magnets.", "The remaining notes are on the crystal's structure and ground state.", "r²SCAN can choose the wrong magnetic order, or give one to a crystal that really has none."], "caution": "The crystal's structure or ground state is in some doubt; see the notes after the results.", "values": {"band_gap_eV": 4.47, "gap_type": "direct", "valence_top_at": "Γ", "conduction_bottom_at": "Γ", "least_direct_gap_eV": 4.47, "band_gap_with_spin_orbit_eV": null}, "structure": {"cell": {"a": 7.173, "c": 6.311}, "sites": [["Gd", "2a", 0, 0, 0], ["Y", "2c", 0, 0.5, 0.25], ["V", "2b", 0, 0, 0.5], ["V", "2d", 0, 0.5, 0.75], ["O", "8i", 0.1843, 0, 0.6713], ["O", "8i", 0.318, 0, 0.0759]], "relaxed_in": "r²SCAN", "starting_structure": "a calculated one from the Materials Project"}, "ground_state": {"method": "r²SCAN", "program": "dft", "energy_above_hull_meV_per_atom": 1, "band_gap_eV": 3.33, "magnetic_order": "ferromagnetic", "kind_of_order_is_decided_in_this_method": false}, "notes_on_the_results": {"notes": ["Both edges belong to the majority spin.", "The remaining notes are on the crystal's structure and ground state.", "The magnetic order is undecided, since the lowest states are too close to rank with confidence."]}, "run_times": {"this_property": ["HSE06 single point (12 atoms, 32 k-points, spin-polarised): 34 s on 16 vCPUs (Intel Xeon)."]}}